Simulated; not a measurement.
{"fragment": "MoO2Cl2", "formula": "MoO2Cl2", "face": "hexagonal MoSi₂(10-11)", "about": "Part of a network of reactions for the thermal atomic layer deposition of MoSi2 on itself. The slab was cut from the crystal at rev-vdW-DF2's lattice (a = 4.612, c = 6.600 Å), and is 6.8 Å thick, with its lowest 45% of atoms held and Si outermost. In rev-vdW-DF2 it had the lowest surface energy, by only 0.7%, of 24 endings of 6 low-index faces that aren't polar, each in its smallest cell, at chemical potentials midway between those of the film's equilibria with its two neighbouring solids. In rev-vdW-DF2's tests of this slab with Cl, CO and an adatom, a finer k-mesh than the energies' moved an energy of adsorption by up to 0.02 eV (1.5%), a wider cell (where the site was the same) by 0.02 eV (1.3%), and more held layers by 0.03 eV (2.0%), where the percentages are of those energies' mean size. The solid MoSi2 of a cycle's reactions is the usual form, against which this one's static energy is +0.028 eV an atom in rev-vdW-DF2. The film is taken to be this form of the crystal, though it may grow in another, or be amorphous.", "method": "Plane-wave PAW DFT. rev-vdW-DF2 made the structures and vibrations, from starts that learned potentials proposed, and r²SCAN+rVV10, optB88-vdW and RPBE are single points on those structures. optB88-vdW is close kin to rev-vdW-DF2, so their agreement shows little, and RPBE has no dispersion, so it binds large fragments too weakly. A star marks what is adsorbed. Each fragment is alone in its cell on a clean face, where a film that grows is crowded and rough. Energies are electronic, with no zero-point energy unless they say so. The slab is Mo18Si42, with its lowest 27 atoms held, in a cell of 1.07 nm² by 22.5 Å, with a dipole correction. Its k-mesh is 2×2 shifted for structures and 3×3 for energies, which are extrapolated from a Gaussian smearing of 0.2 eV. Each energy had a search for lower electronic states. rev-vdW-DF2's also tested for a magnet, and the other methods have spin only where it found one. Free molecules and solids were relaxed in rev-vdW-DF2 too, in cells and meshes of their own, and each method has one cutoff for them and the slab. Atoms count as bonded within 1.22 times the sum of their covalent radii plus 0.1 Å, and hollows of different stacking aren't told apart. Wavenumbers are with the slab held still, so by the reduced mass the stretch of a bond to one of its atoms is too low, by up to about half where that atom is much the lighter.", "search": "The learned potential PET-MAD relaxed 112 starts, which were made by bringing the free molecule down onto the face, and as that could put its centre on the slab, 72 more that were docked. It then tried 96 changes to the lowest. Another learned potential relaxed 144 more starts. DFT relaxed 3 of the proposed structures.", "known_errors": ["Against 9 binding energies of H, O and small molecules on Ru, Rh and Ir, derived from measurements, the mean absolute error was 0.33 eV (29% of the mean size) in rev-vdW-DF2, 0.49 (43%) in r²SCAN+rVV10, 0.33 (29%) in optB88-vdW and 0.29 (25%) in RPBE. In rev-vdW-DF2, all of them were too strong. RPBE's error is mostly that of NH₃ and two alkanes, which it binds too weakly or not at all. In rev-vdW-DF2, 7 differences between them of over 0.2 eV (0.61 on average) were 25% off, and 100% had the right sign. So rev-vdW-DF2 missed our pass mark (0.2 eV and 25%, with differences under 50% off and 85% right in sign). Trends between faces are barely tested. No measured case had a halogen, a precursor or a large ligand, or was on Mo or a compound.", "In all 26 whole reactions that were checked against tabulated enthalpies (of metal halides, carbonyls and RuO₄), all four methods put the way from the gaseous precursor to the film too far uphill, by a mean 1.6 to 1.9 eV a molecule (47% to 57% of the mean size). Their spread doesn't show this error, and how it's shared among the steps is unknown.", "A random 75 early fragments were searched again, about three times as hard and from another seed. In rev-vdW-DF2 that found a state over 0.1 eV lower (3% of a mean formation energy) in 6 of them, by at most 0.8 eV. The larger ones among them had had about 50 to 65 starts on PET-MAD, where later ones have 112."], "first_starts_that_became_something_else_on_PET-MAD": {"MoO2Cl* + Cl*": 7}, "adsorption_energy_eV": {"reaction": "MoO2Cl2(g) → MoO2Cl2*", "rev-vdW-DF2": -3.31, "r²SCAN+rVV10": -3.8, "optB88-vdW": -3.32, "RPBE": -1.58, "range": "2.22 eV, 74% of their mean size (0.49 eV without RPBE)", "signs": "agree"}, "formation_energy_eV": {"reaction": "Mo(solid) + 2 HCl(g) + 2 H2O(g) → MoO2Cl2* + 3 H2(g)", "rev-vdW-DF2": -3.82, "r²SCAN+rVV10": -4.12, "optB88-vdW": -4.16, "RPBE": -2.32, "range": "1.84 eV, 51% of their mean size (0.34 eV without RPBE)", "signs": "agree"}, "desorption": {"about": "Whole, by detailed balance with an ideal gas, assuming that every collision sticks with no barrier, on 15 sites a nm². It may react sooner. The adsorbate's atoms vibrate harmonically on a rigid slab, with imaginary modes and those under 50 cm⁻¹ raised to that, which understates the entropy of what is loosely bound.", "°C": [200, 300, 400], "rev-vdW-DF2_zero_point_change_on_adsorbing_eV": 0.02, "free_energy_of_adsorption_at_10_Pa_eV": {"rev-vdW-DF2": [-1.87, -1.59, -1.3], "r²SCAN+rVV10": [-2.36, -2.08, -1.79], "optB88-vdW": [-1.88, -1.6, -1.31], "RPBE": [-0.14, 0.15, 0.44]}, "log10_rate_constant_per_s": {"rev-vdW-DF2": [-16.2, -10.2, -6.1], "r²SCAN+rVV10": [-21.4, -14.5, -9.7], "optB88-vdW": [-16.3, -10.3, -6.1], "RPBE": [2.3, 5.0, 6.9], "range": [23.7, 19.5, 16.6], "range_without_RPBE": [5.2, 4.3, 3.6]}}, "in_rev-vdW-DF2": {"bonded": "Mo to 2 Mo and 3 Si; Cl to 1 Si; O to 1 Mo and 1 Si; O to 1 Si", "bonds_to_the_slab_Å": {"Mo1–Si(s)": [2.54, 2.94, 3.1], "Mo1–Mo(s)": [2.85, 2.96], "Cl3–Si(s)": [2.15], "O4–Si(s)": [1.75], "O4–Mo(s)": [2.15], "O5–Si(s)": [1.69]}, "own_bonds_Å": {"Mo1–Cl2": 2.3, "Mo1–Cl3": 2.77, "Mo1–O4": 1.95, "Mo1–O5": 1.92}, "bader_charge_e": -2.32, "bader_charges_e": {"Mo1": 1.45, "Cl2": -0.49, "Cl3": -0.68, "O4": -1.3, "O5": -1.3}, "work_function_eV": {"clean": 5.07, "with_it": 5.13}, "d_band_centre_of_the_bonded_atoms_when_clean_eV": -0.19, "largest_move_of_a_slab_atom_Å": 0.53, "wavenumbers_cm-1": "63 76 95 113 138 155 187 268 293 332 369 423 497 608 615", "poses_and_their_eV_above_it_on_the_structures_mesh": [["Mo to 2 Mo and 1 Si; Cl to 1 Si; O to 1 Mo and 1 Si (×2)", -0.01], ["Mo to 2 Mo and 3 Si; Cl to 1 Si; O to 1 Mo and 1 Si; O to 1 Si", 0.0]], "structure_Å": "Mo1 0.00 0.00 0.96; Cl2 0.60 1.33 2.73; Cl3 2.10 -1.53 1.92; O4 -1.71 0.83 0.54; O5 -0.92 -1.69 0.97; Mo(s) 0.62 -1.03 -1.75; Mo(s) -0.76 1.78 -1.14; Si(s) 1.69 1.23 -0.49; Si(s) -1.48 -2.30 -0.49; Si(s) 2.50 -1.08 -0.14; Si(s) -3.32 0.30 0.12"}, "run_times": ["a search for a fragment's poses with the learned potential PET-MAD (65 atoms): 1,465 s on 16 vCPUs (Intel Xeon).", "relaxations with a learned potential, and not DFT (65 atoms): 24 s on one shared H100.", "rev-vdW-DF2 relaxation of a slab, 4 runs (60 to 65 atoms): 35 to 280 s each on 16 vCPUs (AMD EPYC, Intel Xeon).", "rev-vdW-DF2 single point on a slab, with a search for lower electronic states, 4 runs (60 to 65 atoms): 17 to 207 s each on 16 vCPUs (AMD EPYC).", "r²SCAN+rVV10 single point on a slab, with a search for lower electronic states, 2 runs (60 to 65 atoms): 61 to 160 s each on 16 vCPUs (AMD EPYC, Intel Xeon).", "optB88-vdW single point on a slab, with a search for lower electronic states, 2 runs (60 to 65 atoms): 27 to 101 s each on 16 vCPUs (AMD EPYC, Intel Xeon).", "RPBE single point on a slab, with a search for lower electronic states, 2 runs (60 to 65 atoms): 34 to 60 s each on 16 vCPUs (Intel Xeon).", "rev-vdW-DF2 force constants of an adsorbate by finite differences in the DFT code (65 atoms): 200 s on 16 vCPUs (AMD EPYC)."]}